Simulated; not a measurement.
{"formula": "Ba7Ir(BO3)6", "space_group": "R-3", "property": "lattice thermal conductivity", "of": {"temperature_K": 600}, "method": {"name": "the phonons' Boltzmann equation by relaxation times, with three-phonon and isotope scattering but none by spins, and wave-like tunnelling between branches, on forces from r²SCAN", "program": "The DFT code and phono3py 4.13, with our own scripts for the force constants", "known_error": "In our tests near 300 K, some in PBEsol, crystals that were too anharmonic for this method or had imaginary modes came out at 0.3 to 4 times the measured value."}, "notes": ["The crystal is taken as perfectly ordered, and any mixing of its elements on one kind of site, as in a solid solution, would usually lower the conductivity, and greatly if their masses differ widely.", "The forces are those of the ferromagnetic state that was calculated, at 0 K. Heat that the spins carry is left out, and so is their scattering of phonons. That scattering would lower the lattice's part, above all where the spins are disordered. In our test at 300 K, MnF₂, MnO and MnTe, and NiO and Fe₂O₃ with a U, came out at 0.7 to 1.4 times their measured conductivities, but Cr₂O₃ at 3.4 times.", "An element's sites are numbered in the order in which the structure lists them.", "Wavevectors q are in the reciprocal axes of the conventional cell.", "The values leave out spin–orbit coupling.", "The remaining notes are on the crystal's structure and ground state.", "The magnetic orders were compared without spin–orbit coupling, which is strong on Ir, and can change which is lowest.", "r²SCAN can choose the wrong magnetic order, or give one to a crystal that really has none."], "caution": "Some of these results are doubtful; see the notes after them.", "values": {"conductivity_W_per_m_K": null}, "structure": {"cell": {"a": 13.067, "c": 9.532}, "sites": [["Ba", "3a", 0, 0, 0], ["Ba", "18f", 0.0361, 0.4679, 0.3002], ["Ir", "3b", 0, 0, 0.5], ["B", "18f", 0.0569, 0.1887, 0.2544], ["O", "18f", 0.0084, 0.2534, 0.2052], ["O", "18f", 0.03, 0.1478, 0.3949], ["O", "18f", 0.0354, 0.8659, 0.1785]], "relaxed_in": "r²SCAN", "starting_structure": "a guess, made by putting other elements into another crystal's structure, and relaxing or resizing it with learned potentials"}, "ground_state": {"method": "r²SCAN", "program": "dft", "energy_above_hull_meV_per_atom": 2, "magnetic_order": "ferromagnetic", "kind_of_order_is_decided_in_this_method": false}, "notes_on_the_results": {"notes": ["The conductivity isn't settled, since the fitted force constants give imaginary phonons, among them one of 25i cm⁻¹ at q = (1, 0, 0), a wave that triples the cell (in the Brillouin zone of R-3), moving the atoms mostly perpendicular to c, with 66% of its kinetic energy on Ba (56% on Ba2 and 10% on Ba1) and 30% on O (17% on O2), so the crystal may be unstable at 0 K in this method, though the error from the fit or the k-points can be as large in a soft mode.", "With the imaginary modes simply left out, phono3py gives 0.87 W/(m K) at 600 K, as a mean over directions, with principal values from 0.86 to 0.88. That is by relaxation times and tunnelling, and without four-phonon scattering. It may be far off, and counts as no value. In our test in DFT, five real crystals with modes of up to 110i cm⁻¹ came out at 0.3 to 1.9 times their measured conductivities.", "A separate calculation of its harmonic spectrum, by frozen waves, found no imaginary mode at its own wavevectors.", "The remaining notes are on the crystal's structure and ground state.", "The magnetic order is undecided, since the lowest states are too close to rank with confidence. The spins lie 8.1 Å or more apart and hardly couple, so they would be paramagnetic at all but the lowest temperatures.", "A distortion to a lower symmetry strains the crystal by up to 0.7% and shifts atoms by up to 0.06 Å, which is averaged out in the structure that is given.", "Without a U, the gap in r²SCAN of a compound with moments on an open d shell can be several times too narrow."]}, "run_times": {"this_property": ["Drawing of randomly displaced supercells: 3 s on 4 vCPUs (AMD EPYC).", "r²SCAN single point, 52 runs (spin-polarised): from 24 s (96 atoms, 4 k-points) to 6.3 min (160 atoms, 12 k-points) on 16 vCPUs, summing to 79 min.", "PBEsol+U single point, 3 runs (32 atoms, spin-polarised): from 10 s (3×3×3 k-mesh) to 45 s (128 k-points) on 16 vCPUs (AMD EPYC), summing to 66 s.", "PBEsol+U search for the lowest filling of the orbitals (32 atoms, 8 k-points, spin-polarised, light settings): 1.7 min on 4 vCPUs (AMD EPYC).", "PBEsol+U relaxation, 2 runs (32 atoms, spin-polarised): 42 s (96 k-points, 2 steps) and 68 s (48 k-points, 9 steps) on 16 vCPUs (AMD EPYC).", "PBEsol+U single point with band energies, 2 runs (32 atoms, 96 k-points, spin-polarised): 39 s (bands at 38 k-points) and 1.9 min (bands at 179 k-points) on 16 vCPUs (AMD EPYC).", "PBEsol+U DFPT permittivity and Born charges with their ground state (32 atoms, 4×4×4 k-mesh, further k-points of its own for the field's response, spin-polarised): 3.4 min on 16 vCPUs (AMD EPYC).", "phono3py, harmonic phonons, after a fit of force constants to given forces (32 atoms, 135 q-points): 3.0 min on 16 vCPUs (Intel Xeon).", "phono3py, phonon Boltzmann transport by relaxation times with three-phonon scattering, after a fit of force constants to given forces (32 atoms, 135 q-points): 5.9 min on 16 vCPUs (AMD EPYC).", "Together these used 26 vCPU-hours."]}}